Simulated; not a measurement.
{"formula": "Ba2Ge2Te5", "space_group": "Pna2_1", "property": "spin–orbit splittings at the band edges", "method": {"name": "r²SCAN with spin–orbit coupling", "program": "dft", "known_error": "In our tests on 11 semiconductors with no atom heavier than tellurium, r²SCAN's split-off energies were typically 5% under the measured ones (in Carrier and Wei, arXiv:cond-mat/0403409), while its gaps are usually too narrow, and its spin splittings have had only one test against measurement (Sakano et al., arXiv:1205.3005)."}, "notes": ["The bands, and so the gap, were made self-consistent with spin–orbit coupling, with no atom moved.", "Coordinates of k are in the reciprocal axes of the conventional cell.", "The remaining notes are on the crystal's structure and ground state.", "Without spin–orbit coupling, a narrow gap in r²SCAN+rVV10 of a compound of Sb, Te, Hg or Tl can be too wide as well as too narrow."], "values": {"r²SCAN_gap_without_the_coupling_eV": 0.98, "r²SCAN_gap_with_the_coupling_eV": 0.93, "valence_top_at": "near k = (0.5, 0.48, 0.4)", "conduction_bottom_at": "zone-boundary point k = (0, 0.5, 0.5)", "valence_spin_splitting_meV": 4, "conduction_spin_splitting_meV": 0, "conduction_spin_splitting_coefficient_α_eV_Å": 0.19}, "structure": {"cell": {"a": 13.426, "b": 9.211, "c": 9.993}, "sites": [["Ba", "4a", 0.1658, 0.1044, 0], ["Ba", "4a", 0.181, 0.0613, 0.4829], ["Ge", "4a", 0.0223, 0.3213, 0.6901], ["Ge", "4a", 0.0634, 0.5246, 0.3563], ["Te", "4a", 0.0044, 0.9545, 0.2382], ["Te", "4a", 0.0551, 0.6774, 0.9483], ["Te", "4a", 0.0811, 0.7013, 0.5549], ["Te", "4a", 0.2116, 0.3766, 0.2624], ["Te", "4a", 0.2151, 0.3441, 0.7178]], "relaxed_in": "r²SCAN+rVV10", "starting_structure": "a calculated one from the Materials Project"}, "ground_state": {"method": "r²SCAN+rVV10", "program": "dft", "energy_above_hull_meV_per_atom": 0, "magnetic_order": "none"}, "notes_on_the_results": {"notes": ["Without the coupling, neither edge is a threefold level that lies clear of the other bands, so no split-off energy is given.", "Spins at the valence edge: the band's two branches lie 4.2 meV apart. The edge lies 0.067 Å⁻¹ from the zone-boundary point k = (0.5, 0.5, 0.5), where time reversal makes them meet, and 27 meV higher than the band there. That is more than the splitting, so the edge has been moved by something else, and no linear coefficient describes it.", "Spins at the conduction edge: the band's two branches lie within 1 meV of each other. Near the zone-boundary point k = (0, 0.5, 0.5) they part by 2αk, with a linear coefficient α of 0.19 eV Å along [0 0 1] and next to nothing across it. The two branches carry next to no spin."]}, "run_times": {"this_property": ["r²SCAN single point (36 atoms, 8 k-points): 46 s on 4 vCPUs (AMD EPYC).", "r²SCAN single point (36 atoms, 36 k-points): 34 s on 16 vCPUs (AMD EPYC).", "r²SCAN single point with band energies, 4 runs (36 atoms, 8 k-points): from 39 s (bands at 14 k-points) to 1.8 min (bands at 53 k-points) on 16 vCPUs (AMD EPYC), summing to 4.3 min.", "r²SCAN+SOC single point with band energies (36 atoms, 8 k-points, with a search for the band edges over many further k-points): 13 min on 16 vCPUs (AMD EPYC).", "Together these used 4.8 vCPU-hours."]}}